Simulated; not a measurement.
{"reaction": "[Ce(H₃SiO₄)(H₂O)₇]²⁺ + H₃SiO₄⁻ ⇌ [Ce(H₃SiO₄)₂(H₂O)₆]⁺ + H₂O", "what": "Binding of H₃SiO₄⁻, to give Ce(III) with 2 × silicate, at a net charge of +1", "ligand": {"name": "silicate", "as_a_neutral_molecule": "H₄SiO₄", "SMILES_without_its_movable_protons,_and_with_its_donors_numbered": "[O-:1][Si]([O-:2])([O-:3])[O-:4]"}, "about": "An equilibrium in water at 25 °C and infinite dilution, of the sort that decides what wet etches, cleans and polishes dissolve and keep in solution. A complex here has one central atom, and is given in its lowest form found, with whatever number of bound waters that has. Ions and ligands are crossed to fill series, so many of these species would really precipitate, polymerise or react further, or form too slowly to be seen, and none of that is considered.", "series": ["Binding of H₃SiO₄⁻, to give M(III) with 2 × silicate, at a net charge of +1", "Binding of L, with a charge of −1, to give Ce(III) with 2 × L, at a net charge of +1", "Binding of H₃SiO₄⁻, to give Ce(III) with n × silicate, at a net charge of +3 − n"], "method": {"solvent": "There are two models of the water, both inside a continuum. The fuller one gives each solute 12 explicit outer waters, beyond any that are bound to its centre. The other has no outer waters. The continuum has no hydrogen bonds, and hydrates small or highly charged ions too weakly, so without outer waters a reaction that neutralises charge is often too favourable by many powers of ten.", "structures": "The learned potential OrbMol-v2, with a cheap continuum and corrections from DFT, searched the number of bound waters, the donors, the protons' places, the shape and the conformation. The lowest forms were then relaxed in B3LYP-D4 by PySCF, in C-PCM water with SMD's radii, with def2-SVP on H to F, def2-TZVP on heavier atoms (less the main groups' f functions), and diffuse functions on N, chalcogens and halogens. They were ranked by their free energy in ωB97M-V, the main method, less 8 kJ/mol for each bound water, which is our estimate of its gain from outer waters. The lowest was given outer waters, as were any close second and any likely form with one or two more bound waters, which may last only among outer ones. The lowest of those was then taken, by that method and the potential's vibrations, or by DFT's own where those were in doubt. It's used in every method. The model with no outer waters uses the form from which that cluster was begun, which needn't be its own lowest. Except under its clusters, a species is described below as it is with no outer waters.", "outer_waters": "The learned potential searched about 250 arrangements of the outer waters on that form, and B3LYP-D4 relaxed the whole of the likeliest cluster in which the solute keeps its protons and ligands. Its vibrations are from one-sided differences of DFT's forces, less the potential's estimate of their anharmonic error. A solute X has the chemical potential of X(H₂O)₁₂, less that of (H₂O)₁₂ at a twelfth of the liquid's concentration. One minimum so stands for the liquid's many arrangements. Bound waters may come off as it relaxes, which leaves more than 12 outer ones, and those further ones are subtracted at water's own chemical potential. The solute's conformation isn't searched again among the waters, so it may keep an inner hydrogen bond that they would really open. A free ligand, or an ion with only water's ligands, usually has the mean of two or three independent searches. Any CCSD(T) value with outer waters is ωB97M-V's, plus what CCSD(T) changes in the reaction without them, in which each proton is for this counted as H₃O⁺ less H₂O. There is none if a species has another form among the waters.", "free_energies": "All methods share the terms for nuclear motion: a rigid rotor with B3LYP-D4's unscaled harmonic vibrations, from differences of its forces, with Grimme's free-rotor entropy for modes under about 100 cm⁻¹. Small imaginary wavenumbers, which waters' nearly free turns often give, count as real. The terms include the spin's multiplicity and the symmetry number, which for a complex and its clusters is that of its donors on the nearest ideal polyhedron, halved if it's chiral and its ligand isn't. A linear complex has the whole molecule's, if that is larger. Other forms, conformers and orbital degeneracy aren't counted. Solutes are at 1 mol/L, and water is the pure liquid.", "stand_ins": "So it searched again, with a closed-shell element standing in for the centre, for the forms and outer waters of [Ce(H₃SiO₄)(H₂O)₇]²⁺, and for the forms and outer waters of [Ce(H₃SiO₄)₂(H₂O)₆]⁺. DFT relaxed both results with the real element, and the second was taken if it was clearly lower or a new form.", "energies": "Final energies are single points by PySCF, in the def2-TZVPD basis with density fitting, in SMD's continuum of water at 25 °C, with SMD18's radii for Br and I and at least 2 Å for each metal. Elements past Kr have def2's scalar-relativistic core potentials, and there is no other relativity, no spin–orbit coupling and no counterpoise correction. The second continuum is C-PCM, with 1.2 times the van der Waals radii (1.32 Å for H, and at least 2.4 Å for metals) and no surface tensions. The values in a vacuum are on the same structures. There most ions with two or more negative charges don't bind their last electrons, which only the basis holds in. Ce has def2-TZVP, with no diffuse functions. Open shells are unrestricted. Several fillings of the centre's open shell were tried where its levels lie close. ", "water": "With outer waters, a water molecule's chemical potential is the step from (H₂O)₁₂ to (H₂O)₁₃, by the means of about 16 searches of each. Without them, it's that of one molecule in the continuum, at 55.34 mol/L.", "properties": "Charges, spins and Wiberg's bond orders are of ωB97M-V's orbitals in SMD, in intrinsic atomic orbitals that are built on the free atoms' Hartree–Fock orbitals. The frontier levels are that calculation's too, where the lowest empty one is often a diffuse state, and the dipole is about the centre of mass.", "tests": "Of 464 species that were searched again with twice the starts, 13 came out over 14 kJ/mol lower with outer waters, which is 2.5 powers of ten in a constant, and 13 as much higher. The largest fall was 25 kJ/mol. Of 925 searches of outer waters on ions that had several, 1 ended over 25 kJ/mol above their middle one, or the lower of two. Such a stray is left out, but wouldn't be noticed in a complex with a ligand, which nearly always has only one. In 189 reactions with no outer waters, ωB97M-V/def2-QZVPPD was 2.9 kJ/mol from the main method on average (4.2% of their free energies' mean size). In 189 reactions with no outer waters, ωB97M-V by Psi4 was 0.9 kJ/mol from the main method on average (1.3% of their free energies' mean size).", "runs": "The runs below include those on rival forms, whose warnings needn't apply to the forms that are used."}, "results": [{"model": "with 12 outer waters", "equation": "[Ce(H₃SiO₄)(H₂O)₇]²⁺ + H₃SiO₄⁻ ⇌ [Ce(H₃SiO₄)₂(H₂O)₆]⁺ + H₂O", "known_error": "Against 553 binding constants that were measured, or follow from measured constants, ωB97M-V's values with 12 outer waters were 2.5 powers of ten off on average (50% of their mean size), with a mean error of +1.8. The other methods' average misses were: PBE0-D3(BJ) 3.3, r²SCAN-D4 2.9, CCSD(T) 2.5 (on 131). Between like-charged cases that differ only in the ion or the ligand, the 2741 changes were off by 67% of their measured mean size, and 92% of the 1754 of a power of ten or more had the right sign. Within one oxidation state, the 2708 changes were off by 67% of their measured mean size, and 92% of the 1736 of a power of ten or more had the right sign. The check of ωB97M-V, whose marks were 2 powers of ten, 50% and 85%, was missed. For the 270 with a ligand that we class, like this one, as binding by one donor, the mean error was +0.3, with a standard deviation of 1.9. For the 137 with this case's charges, the mean error was +1.3, with a standard deviation of 2.0. For the 12 with this ion, the mean error was +1.8, with a standard deviation of 2.0. For the 5 with this ligand, the mean error was −0.6, with a standard deviation of 1.7.", "scatter": "Independent searches of one solute's outer waters scatter by about 6 kJ/mol, which here is a standard deviation of about 1.5 in the value.", "log₁₀ K of binding": {"ωB97M-V": 4.0, "PBE0-D3(BJ)": 2.9, "r²SCAN-D4": 3.3}, "agreement": "The 3 methods agree in sign, and span 1.1, or 28% of ωB97M-V's value. They share the structures and the model of the water, whose errors aren't in that spread."}, {"model": "with no outer waters", "equation": "[Ce(H₃SiO₄)(H₂O)₇]²⁺ + H₃SiO₄⁻ ⇌ [Ce(H₃SiO₄)₂(H₂O)₆]⁺ + H₂O", "known_error": "Against 553 binding constants that were measured, or follow from measured constants, ωB97M-V's values with no outer waters were 9.3 powers of ten off on average (185% of their mean size), with a mean error of +9.3. The other methods' average misses were: PBE0-D3(BJ) 10.0, r²SCAN-D4 10.1, LC-ωPBE-D3(BJ) 10.4, CCSD(T) 9.1 (on 188). Between like-charged cases that differ only in the ion or the ligand, the 2741 changes were off by 121% of their measured mean size, and 93% of the 1754 of a power of ten or more had the right sign. Within one oxidation state, the 2708 changes were off by 120% of their measured mean size, and 93% of the 1736 of a power of ten or more had the right sign. The check of ωB97M-V, whose marks were 2 powers of ten, 50% and 85%, was missed. For the 270 with a ligand that we class, like this one, as binding by one donor, the mean error was +6.9, with a standard deviation of 5.1. For the 137 with this case's charges, the mean error was +7.7, with a standard deviation of 4.2. For the 12 with this ion, the mean error was +8.8, with a standard deviation of 4.4. For the 5 with this ligand, the mean error was +8.7, with a standard deviation of 4.0.", "log₁₀ K of binding": {"ωB97M-V": 8.9, "PBE0-D3(BJ)": 10.2, "r²SCAN-D4": 10.1, "LC-ωPBE-D3(BJ)": 9.5}, "agreement": "The 4 methods agree in sign, and span 1.3, or 15% of ωB97M-V's value. They share the structures and the model of the water, whose errors aren't in that spread.", "in_another_continuum": {"ωB97M-V in C-PCM": 15.9}}], "free_energy's_parts_kJ_per_mol": {"ωB97M-V energy in a vacuum": -872.0, "ωB97M-V SMD solvation": 791.4, "B3LYP-D4 nuclear motion, with spin and symmetry": 30.0, "total with no outer waters": -50.6, "ωB97M-V change to the model with outer waters": 28.0, "total with 12 outer waters": -22.7}, "species": [{"species": "[Ce(H₃SiO₄)(H₂O)₇]²⁺", "spin": "doublet", "spins_tried": ["doublet"], "ωB97M-V_⟨S²⟩": 0.75, "coordination_number": 8, "shape": "dodecahedral", "bonds_to_the_centre": [{"donor": "O of H₃SiO₄", "B3LYP-D4_lengths_Å": [2.302], "ωB97M-V_bond_orders": [0.67]}, {"donor": "H₂O", "B3LYP-D4_lengths_Å": [2.582, 2.599, 2.601, 2.602, 2.603, 2.62, 2.639], "ωB97M-V_bond_orders": [0.3, 0.3, 0.29, 0.28, 0.3, 0.28, 0.27]}], "ωB97M-V_charges_e": {"Ce": 1.48, "H₃SiO₄": -0.5, "H₂O, on average": 0.15}, "ωB97M-V_spin_on_the_centre": 1.01, "the_ligands'_movable_protons_are_on": {"O": 3}, "most_positive_proton": {"on": "O", "ωB97M-V_charge_e": 0.429, "B3LYP-D4_bond_length_Å": 0.97}, "ωB97M-V_levels_eV": {"highest filled": -8.833, "lowest empty": 0.217}, "ωB97M-V_dipole_D": 14.75, "ωB97M-V_SMD_solvation_energy_kJ_per_mol": -920.2, "B3LYP-D4_zero_point_energy_kJ_per_mol": 558.9, "symmetry_number": 1, "searched": {"relaxations by the learned potential": 1320, "constitutions ranked by DFT": 99, "forms that DFT began to relax": 31}, "other_forms": [{"form": "[Ce(H₃SiO₄)(H₂O)₈]²⁺", "spin": "doublet", "shape": "capped square antiprismatic", "donors": {"O of H₃SiO₄": 1, "H₂O": 8}, "the_ligands'_movable_protons_are_on": {"O": 3}, "free_energy_above_it_with_no_outer_waters_kJ_per_mol": {"ωB97M-V": 13.8, "PBE0-D3(BJ)": 16.1, "r²SCAN-D4": 11.7, "LC-ωPBE-D3(BJ)": 19.1}}, {"form": "[Ce(H₃SiO₄)(H₂O)₆]²⁺", "spin": "doublet", "shape": "capped trigonal prismatic", "donors": {"O of H₃SiO₄": 1, "H₂O": 6}, "the_ligands'_movable_protons_are_on": {"O": 3}, "free_energy_above_it_with_no_outer_waters_kJ_per_mol": {"ωB97M-V": 7.7, "PBE0-D3(BJ)": 2.5, "r²SCAN-D4": 10.3, "LC-ωPBE-D3(BJ)": 0.4}}], "its_clusters_with_outer_waters": [{"hydrogen_bonds_given_to_the_outer_waters": 13, "hydrogen_bonds_taken_from_them": 7, "ωB97M-V_charge_on_them_e": 0.43, "B3LYP-D4_bonds_to_the_centre_Å": {"O of H₃SiO₄": [2.376], "H₂O": [2.568, 2.581, 2.595, 2.605, 2.621, 2.651, 2.674]}, "ωB97M-V_chemical_potential_less_that_with_no_outer_waters_kJ_per_mol": -12.2}]}, {"species": "H₃SiO₄⁻", "spin": "singlet", "the_ligands'_movable_protons_are_on": {"O": 3}, "most_positive_proton": {"on": "O", "ωB97M-V_charge_e": 0.409, "B3LYP-D4_bond_length_Å": 0.968}, "ωB97M-V_most_negative_donor's_charge_e": -1.24, "ωB97M-V_levels_eV": {"highest filled": -9.673, "lowest empty": 0.75}, "ωB97M-V_dipole_D": 2.56, "ωB97M-V_SMD_solvation_energy_kJ_per_mol": -328.1, "B3LYP-D4_zero_point_energy_kJ_per_mol": 118.1, "symmetry_number": 3, "searched": {"relaxations by the learned potential": 176, "constitutions ranked by DFT": 1, "forms that DFT began to relax": 5}, "its_clusters_with_outer_waters": [{"hydrogen_bonds_given_to_the_outer_waters": 3, "hydrogen_bonds_taken_from_them": 6, "ωB97M-V_charge_on_them_e": -0.26, "ωB97M-V_chemical_potential_less_that_with_no_outer_waters_kJ_per_mol": -28.3}, {"hydrogen_bonds_given_to_the_outer_waters": 3, "hydrogen_bonds_taken_from_them": 6, "ωB97M-V_charge_on_them_e": -0.26, "ωB97M-V_chemical_potential_less_that_with_no_outer_waters_kJ_per_mol": -24.0}, {"hydrogen_bonds_given_to_the_outer_waters": 3, "hydrogen_bonds_taken_from_them": 6, "ωB97M-V_charge_on_them_e": -0.25, "ωB97M-V_chemical_potential_less_that_with_no_outer_waters_kJ_per_mol": -29.5}]}, {"species": "[Ce(H₃SiO₄)₂(H₂O)₆]⁺", "spin": "doublet", "spins_tried": ["doublet"], "ωB97M-V_⟨S²⟩": 0.75, "coordination_number": 8, "shape": "square antiprismatic", "bonds_to_the_centre": [{"donor": "O of H₃SiO₄", "B3LYP-D4_lengths_Å": [2.314, 2.34], "ωB97M-V_bond_orders": [0.63, 0.58]}, {"donor": "H₂O", "B3LYP-D4_lengths_Å": [2.607, 2.611, 2.647, 2.648, 2.653, 2.801], "ωB97M-V_bond_orders": [0.29, 0.28, 0.26, 0.26, 0.26, 0.18]}], "ωB97M-V_charges_e": {"Ce": 1.41, "H₃SiO₄, on average": -0.55, "H₂O, on average": 0.12}, "ωB97M-V_spin_on_the_centre": 1.01, "the_ligands'_movable_protons_are_on": {"O": 6}, "most_positive_proton": {"on": "O", "ωB97M-V_charge_e": 0.426, "B3LYP-D4_bond_length_Å": 0.969}, "ωB97M-V_levels_eV": {"highest filled": -8.434, "lowest empty": 0.277}, "ωB97M-V_dipole_D": 14.6, "ωB97M-V_SMD_solvation_energy_kJ_per_mol": -426.1, "B3LYP-D4_zero_point_energy_kJ_per_mol": 623.3, "symmetry_number": 1.0, "searched": {"relaxations by the learned potential": 1064, "constitutions ranked by DFT": 93, "forms that DFT began to relax": 32}, "other_forms": [{"form": "[Ce(H₃SiO₄)₂(H₂O)₅]⁺", "spin": "doublet", "shape": "capped trigonal prismatic", "donors": {"O of H₃SiO₄": 2, "H₂O": 5}, "the_ligands'_movable_protons_are_on": {"O": 6}, "free_energy_above_it_with_no_outer_waters_kJ_per_mol": {"ωB97M-V": -3.2, "PBE0-D3(BJ)": -5.4, "r²SCAN-D4": -1.9, "LC-ωPBE-D3(BJ)": -8.1}}, {"form": "[Ce(H₃SiO₄)₂(H₂O)₄]⁺", "spin": "doublet", "shape": "octahedral", "donors": {"O of H₃SiO₄": 2, "H₂O": 4}, "the_ligands'_movable_protons_are_on": {"O": 6}, "free_energy_above_it_with_no_outer_waters_kJ_per_mol": {"ωB97M-V": 11.4, "PBE0-D3(BJ)": 4.8, "r²SCAN-D4": 13.7, "LC-ωPBE-D3(BJ)": 2.2}}], "B3LYP-D4_harmonic_wavenumbers_cm⁻¹": "13i 22 26 41 47 50 62 65 70 75 84 85 95 99 105 108 113 115 118 135 154 163 177 187 188 196 200 203 209 213 218 229 243 249 253 265 273 282 291 294 320 321 328 338 342 348 351 356 367 381 385 401 412 418 427 464 486 667 710 712 749 772 790 794 809 825 838 864 875 880 897 908 1021 1050 1081 1560 1564 1566 1582 1592 1596 3396 3433 3450 3489 3753 3760 3760 3801 3810 3811 3812 3813 3816 3817 3822 3834 3838 3839", "B3LYP-D4_atoms_Å": "Ce 0.000 0.000 0.000; O -0.003 1.385 4.263; Si -0.818 2.055 2.981; O -1.014 0.992 1.828; O 0.074 3.304 2.339; O -2.185 2.668 3.674; O 1.996 -0.197 1.206; Si 2.618 -0.700 2.579; O 2.500 0.336 3.846; O 4.245 -0.983 2.546; O 1.816 -2.122 2.939; O -0.425 -2.153 1.408; O -0.766 0.880 -2.382; O -2.492 -0.803 -0.396; O 0.262 -2.059 -1.643; O 0.665 2.516 -0.210; O 2.414 0.071 -1.419; H -1.237 -2.119 1.937; H 2.701 0.945 -1.722; H -0.326 1.701 -2.654; H -2.864 -0.481 -1.232; H 0.156 -2.927 -1.223; H 1.609 0.716 4.026; H -2.789 3.176 3.111; H 1.585 2.658 -0.481; H 4.575 -1.581 1.860; H 0.282 4.082 2.878; H 1.957 -2.534 3.804; H -0.599 0.253 -3.104; H 0.575 2.948 0.671; H -3.106 -0.490 0.287; H -0.031 1.843 5.117; H 2.715 0.006 -0.484; H 1.165 -2.058 -2.000; H 0.313 -2.252 2.058", "forms_compared_with_outer_waters": {"about": "Each is from its own search, and as DFT left it. Their free energies are by ωB97M-V and the learned potential's vibrations, and are unsure by about 10 kJ/mol. ", "forms": [{"form": "[Ce(H₃SiO₄)₂(H₂O)₆]⁺", "spin": "doublet", "shape": "square antiprismatic", "donors": {"O of H₃SiO₄": 2, "H₂O": 6}, "the_ligands'_movable_protons_are_on": {"O": 6}, "free_energy_kJ_per_mol": 0}, {"form": "[Ce(H₃SiO₄)₂(H₂O)₅]⁺", "spin": "doublet", "shape": "capped trigonal prismatic", "donors": {"O of H₃SiO₄": 2, "H₂O": 5}, "the_ligands'_movable_protons_are_on": {"O": 6}, "free_energy_kJ_per_mol": 8}]}, "its_clusters_with_outer_waters": [{"hydrogen_bonds_given_to_the_outer_waters": 14, "hydrogen_bonds_taken_from_them": 7, "ωB97M-V_charge_on_them_e": 0.41, "B3LYP-D4_bonds_to_the_centre_Å": {"O of H₃SiO₄": [2.332, 2.365], "H₂O": [2.559, 2.599, 2.686, 2.687, 2.691, 2.762]}, "ωB97M-V_chemical_potential_less_that_with_no_outer_waters_kJ_per_mol": -20.6}], "the_first_cluster's_B3LYP-D4_atoms_Å": "Ce 0.000 0.000 0.000; O 1.174 1.456 4.351; Si 0.280 2.067 3.096; O -0.249 0.905 2.135; O 1.281 3.141 2.341; O -0.989 2.942 3.683; O 2.253 -0.148 0.705; Si 3.130 -0.721 1.903; O 3.366 0.287 3.190; O 4.678 -1.061 1.463; O 2.377 -2.105 2.458; O -0.091 -2.203 1.299; O 0.368 0.741 -2.464; O -2.215 -1.378 -0.661; O 1.087 -2.116 -1.404; O 0.912 2.514 -0.267; O 3.125 1.003 -1.590; H -0.919 -2.450 1.754; H 3.360 0.238 -2.155; H 1.336 0.892 -2.445; H -1.997 -1.949 -1.439; H 1.488 -2.766 -0.785; H 2.574 0.636 3.669; H -1.863 2.686 3.310; H 1.746 2.448 -0.761; H 4.792 -1.607 0.652; H 2.268 3.077 2.454; H 2.374 -2.301 3.428; H 0.186 0.131 -3.221; H 1.142 2.845 0.637; H -2.791 -0.666 -0.984; H 0.737 0.699 4.832; H 2.907 0.581 -0.716; H 1.826 -1.865 -2.006; H 0.665 -2.264 1.922; O -2.272 1.422 -0.167; H -2.652 1.592 0.723; H -2.053 2.310 -0.535; O 3.960 2.910 2.583; H 3.949 1.942 2.764; H 4.379 3.000 1.713; O -2.814 -2.517 1.767; H -3.371 -3.309 1.766; H -2.780 -2.191 0.837; O 2.506 -3.848 0.298; H 2.445 -3.433 1.188; H 2.306 -4.788 0.419; O -3.261 1.839 2.466; H -3.100 0.967 2.900; H -4.185 2.065 2.650; O 4.735 -2.715 -0.776; H 4.010 -3.295 -0.434; H 5.507 -3.289 -0.891; O -0.250 -0.957 -4.516; H -0.674 -1.687 -4.007; H -0.951 -0.597 -5.081; O 3.391 -1.493 -2.815; H 3.992 -1.978 -2.199; H 3.594 -1.814 -3.706; O 2.062 -2.516 5.114; H 2.779 -2.184 5.680; H 1.932 -3.437 5.391; O -2.110 -0.460 3.498; H -2.428 -1.231 2.983; H -1.397 -0.048 2.935; O -1.142 -2.815 -2.694; H -1.269 -3.763 -2.846; H -0.267 -2.715 -2.228; O -1.316 3.827 -1.142; H -0.424 3.459 -0.934; H -1.345 3.899 -2.107; O -0.070 -0.666 5.456; H 0.567 -1.395 5.299; H -0.810 -0.796 4.822"}], "run_times": ["a search by a learned potential (OrbMol-v2, with a cheap continuum), with single points by B3LYP-D4 in C-PCM water in PySCF, 2 runs (33 to 38 atoms): 638 to 1,350 s each on 16 vCPUs (AMD EPYC).", "relaxation of the likeliest forms by B3LYP-D4 in C-PCM water, in PySCF, 5 runs (24 to 33 atoms): 394 to 6,106 s each on 16 vCPUs (AMD EPYC, Intel Xeon).", "a search by a learned potential (OrbMol-v2, with a cheap continuum), with single points and forces by B3LYP-D4 in C-PCM water in PySCF, 4 runs (30 to 38 atoms): 1,242 to 4,517 s each on 16 vCPUs (AMD EPYC, Intel Xeon).", "a search by a learned potential (OrbMol-v2, with a cheap continuum and a closed-shell stand-in for the centre), with single points by B3LYP-D4 in C-PCM water in PySCF, 2 runs (33 to 38 atoms): 1,062 to 4,017 s each on 16 vCPUs (Intel Xeon).", "a search by a learned potential (OrbMol-v2, with a cheap continuum and a closed-shell stand-in for the centre), with single points and forces by B3LYP-D4 in C-PCM water in PySCF, 3 runs (33 to 38 atoms): 2,097 to 4,154 s each on 16 vCPUs (AMD EPYC, Intel Xeon).", "a search by a learned potential (OrbMol-v2, with a cheap continuum), with single points by B3LYP-D4 in C-PCM water in PySCF, 2 runs (3 to 8 atoms): 18 to 67 s each on 8 vCPUs (AMD EPYC).", "relaxation of the likeliest forms by B3LYP-D4 in C-PCM water, in PySCF, 2 runs (3 to 8 atoms): 17 to 177 s each on 4 vCPUs (AMD EPYC).", "vibrations by B3LYP-D4 in C-PCM water, in PySCF, 2 runs (3 to 8 atoms): 5 to 91 s each on 4 vCPUs (AMD EPYC).", "def2-TZVPD single points in PySCF, in four functionals in SMD water, and in ωB97M-V also in C-PCM and a vacuum, 4 runs (3 to 8 atoms): 11 to 192 s each on 4 vCPUs (AMD EPYC).", "def2-TZVPD single points in PySCF, in four functionals in SMD water, and in ωB97M-V also in C-PCM and a vacuum, 16 runs (24 to 33 atoms): 671 to 2,141 s each on 8 vCPUs (AMD EPYC, Intel Xeon).", "vibrations by B3LYP-D4 in C-PCM water, in PySCF, 11 runs (27 to 35 atoms): 762 to 1,919 s each on 32 vCPUs (AMD EPYC).", "a search of outer waters by a learned potential (OrbMol-v2, with a cheap continuum), 8 runs (44 to 74 atoms): 609 to 2,115 s each on 32 vCPUs (AMD EPYC).", "relaxation with outer waters by B3LYP-D4 in C-PCM water, in PySCF, 8 runs (66 to 71 atoms): 2,033 to 5,759 s each on 32 vCPUs (AMD EPYC, Intel Xeon).", "a search of outer waters by a learned potential (OrbMol-v2, with a cheap continuum), with a closed-shell stand-in for the centre, 5 runs (66 to 74 atoms): 1,316 to 2,649 s each on 32 vCPUs (AMD EPYC, Intel Xeon).", "def2-TZVPD single points in PySCF, in three functionals in SMD water (66 atoms): 2,018 s on 32 vCPUs (AMD EPYC).", "def2-TZVPD single points in PySCF, in three functionals in SMD water, 4 runs (68 to 74 atoms): 1,635 to 2,458 s each on 60 vCPUs (Intel Xeon).", "vibrations with outer waters by B3LYP-D4 in C-PCM water, in PySCF, 23 runs (44 to 74 atoms): 1,371 to 4,099 s each on 32 vCPUs (AMD EPYC, Intel Xeon).", "relaxation with outer waters by B3LYP-D4 in C-PCM water, in PySCF, 3 runs (44 atoms): 348 to 768 s each on 16 vCPUs (AMD EPYC, Intel Xeon).", "def2-TZVPD single points in PySCF, in three functionals in SMD water, 3 runs (44 atoms): 546 to 598 s each on 16 vCPUs (AMD EPYC, Intel Xeon).", "relaxation of the likeliest forms by B3LYP-D4 in C-PCM water, in PySCF, 5 runs (35 to 38 atoms): 3,218 to 5,764 s each on 32 vCPUs (AMD EPYC, Intel Xeon).", "def2-TZVPD single points in PySCF, in four functionals in SMD water, and in ωB97M-V also in C-PCM and a vacuum, 12 runs (32 to 38 atoms): 1,108 to 1,680 s each on 16 vCPUs (AMD EPYC, Intel Xeon).", "a search for forms with more bound waters by a learned potential (OrbMol-v2, with a cheap continuum), with single points by B3LYP-D4 in C-PCM water in PySCF (38 atoms): 400 s on 16 vCPUs (AMD EPYC).", "relaxation with outer waters in PySCF, with no result as it ran out of memory, 2 runs: 483 to 1,082 s each on 32 vCPUs (AMD EPYC).", "relaxation with outer waters by B3LYP-D4 in C-PCM water, in PySCF, 2 runs (74 atoms): 4,548 to 5,291 s each on 60 vCPUs (Intel Xeon)."]}